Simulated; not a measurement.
{"material": "A free film of antipolar orthorhombic (Pbca) HfO2 with (001) faces, 6 layers of cations thick, at its crystal's own lattice, bare, doped with 1 × (2 La for Hf and 1 O vacancy) in the cell", "series": ["A free film of HfO2, 6 layers of cations thick, with 4 in each, at its crystal's own lattice, doped with 1 × (2 La for Hf and 1 O vacancy) in the cell. What changes is the phase and its face.", "A free film of antipolar orthorhombic (Pbca) HfO2 with (001) faces, 6 layers of cations thick, at its crystal's own lattice, bare, doped with 1 × (a dopant's neutral group) in the cell. What changes is the dopant.", "A free film of a compound in the phase antipolar orthorhombic (Pbca) with (001) faces, 6 layers of cations thick, at its crystal's own lattice, bare, doped with 1 × (2 La for the host's cation and 1 O vacancy) in the cell. What changes is the compound."], "method": "Plane-wave PAW DFT in VASP 6.6.1, with static nuclei and a 600 eV cutoff, on a neutral periodic film of Hf22La2O47 with 14 Å of vacuum and a dipole correction. It was cut from the crystal's r²SCAN+rVV10 structure (indexed on a cell of 9.976, 5.215 and 5.042 Å at 90.0°, 90.0° and 90.0°), with a face of 5.215 × 9.976 Å at 90.0°. Energies are on a 2×1 k-mesh that is shifted off Γ. Levels are on a 2×2 one with Γ, which can miss a band's edge, and so are HSE06's energies, as differences from r²SCAN+rVV10's. One-shot HSE06 is HSE06's energy and levels on r²SCAN+rVV10's orbitals, without self-consistency. There is no vibrational energy, substrate or electrode. The cell has 24 cation sites, 4 in each layer, so the dopants aren't dilute. At each depth the learned potential PET-MAD, with an electrostatic term of ours, searched their sites and surroundings, from the undoped film's r²SCAN+rVV10 structure. Both faces are grooved, as each outer plane has only half of its cations, in ridges. The layers here are equal groups of cations in order of height, so the top one is the ridge and half of the plane under it, and the second has the rest of that plane and half of the next. The middle has that one's other half, so a dopant there can lie as near a face as one in the second layer. Depths count from halfway up the ridge. The dopants stay in the named layers of cations, or for an anion beside them, and anything that only balances their charge may lie about a layer further. The middle is only 2 layers under a face's, so it isn't the bulk. It is both central layers, which dopants may share, so the sign of the vacuum's step there can depend on which the search took. r²SCAN+rVV10 relaxed the lowest few, with every atom free and steps from PET-MAD, and the other functionals' values are single points on the lowest that keeps the phase, or failing that the lowest. For the solution energy the undoped film takes up 2 cations of hexagonal La2O3 and gives off 2 cations of monoclinic HfO2. By our own mark, a doped film keeps its phase if the bonds of the half of its cations that lie furthest from the dopants are, as vectors, within 0.16 Å of the undoped film's on average.", "known_errors": ["r²SCAN+rVV10's segregation energies, against 4 estimated from annealed surfaces (Y in ZrO2 and Al2O3, Ca in MgO and Mg in Al2O3): 143% off on average (our mark is 50%), and 3 are too large in size; 4 of 4 have the right sign. This missed our marks. Their trends across dopants, and the solution energies, are unchecked.", "The crystals' ionisation energies in HSE06, one-shot or self-consistent, against 9 from photoemission on oxides and GaN: 7% off on average (our mark is 10%), and 3 are too large in size; the changes between them are 71% off (mark 50%), and 24 of 27 go the right way. This missed our marks.", "A search with twice the effort, from another seed, found a lower form, by over 0.05 eV a cell, in 3 of 35 of the dopants' depths that keep their phase. The largest gain was 1.05 eV a cell, or 70% of their mean solution energy.", "In PBEsol, Quantum ESPRESSO's energies for each area differ from VASP's by 1.1% on average, in 82 of our bare films.", "On average over the 348 of our bare HfO2 films that had both, one-shot HSE06 differs from self-consistent HSE06 by 0.3% in the energy for each area, +0.05 eV (+0.6%) in the ionisation energy and +0.13 eV (+2.5%) in the gap.", "Another code, our DFT code, with its own PAW files, puts the polar, antipolar and tetragonal crystals' r²SCAN+rVV10 energies over the monoclinic's within 2.1 meV per cation of VASP's, and within 3.5%.", "A dopant's own empty level may be further off. One-shot gaps are wider than self-consistent ones by 10% in TiO2, 32% in CeO2, and within 5% of them in our other compounds that had both.", "A doped film often has several nearly tied forms, and which is lowest can change the vacuum's step by 1 eV, or as much as its whole size."], "doubts": ["Some of these results are doubtful; see the notes after them."], "thickness_at_the_crystal's_density_nm": 1.51, "segregation_energy_eV_per_La": {"about": "The film's energy with the dopants there, over that with them in its middle.", "in the top layer": {"r²SCAN+rVV10": -1.258, "r²SCAN": -1.191, "PBEsol": -1.107, "LDA": -1.201, "one-shot HSE06": -1.128, "methods_agree_on_the_sign": "yes"}, "in the second layer": {"r²SCAN+rVV10": -0.45, "r²SCAN": -0.483, "PBEsol": -0.356, "LDA": -0.239, "one-shot HSE06": -0.494, "methods_agree_on_the_sign": "yes"}}, "about_the_edges": "Against the vacuum beside each face. The film's own edges are its last filled and first empty levels, wherever in the film they lie.", "the_undoped_film's_own_edges_eV": {"r²SCAN+rVV10": {"top": {"ionisation_energy": 7.08, "electron_affinity": 3.06}, "bottom": {"ionisation_energy": 7.08, "electron_affinity": 3.06}, "gap": 4.03}, "one-shot HSE06": {"top": {"ionisation_energy": 7.84, "electron_affinity": 2.62}, "bottom": {"ionisation_energy": 7.84, "electron_affinity": 2.62}, "gap": 5.22}}, "about_the_sites": "Coordinations are Hoppe's effective ones, with their weighted bond lengths, and charges are Bader's. A vacancy's place is the undoped film's O site that is left over when the others are paired with the doped film's anions. Those often move so that two or more sites share the vacancy, and another of them, a few Å away, could then as well have been given.", "with_the_dopants": {"in the top layer": {"search": "PET-MAD relaxed 807 starts, of which 2 left the phase, and r²SCAN+rVV10 relaxed 3. Of PET-MAD's starts, 3 came from the forms that like dopants or hosts take. The others ended +0.00 and +0.05 eV from this one.", "r²SCAN+rVV10_change_in_the_bonds_far_from_them_A": 0.02, "that_change_in_each_layer_from_the_top_A": [0.58, 0.17, 0.06, 0.03, 0.02, 0.01], "solution_energy_eV_per_La": {"r²SCAN+rVV10": -0.602, "r²SCAN": -0.558, "PBEsol": -0.548, "LDA": -0.691, "one-shot HSE06": -0.552, "methods_agree_on_the_sign": "yes"}, "change_from_the_undoped_film_in_the_top's_vacuum_over_the_bottom's_eV": {"r²SCAN+rVV10": -2.4, "r²SCAN": -2.41, "PBEsol": -2.24, "LDA": -2.26}, "the_film's_own_edges_eV": {"r²SCAN+rVV10": {"top": {"ionisation_energy": 4.68, "electron_affinity": 1.3}, "bottom": {"ionisation_energy": 7.08, "electron_affinity": 3.7}, "gap": 3.38}, "one-shot HSE06": {"top": {"ionisation_energy": 5.43, "electron_affinity": 1.09}, "bottom": {"ionisation_energy": 7.84, "electron_affinity": 3.49}, "gap": 4.35}}, "r²SCAN+rVV10_sites": [{"what": "La", "depth_under_the_top_layer_A": 0.77, "coordination": 5.8, "bond_A": 2.372, "bader_charge_e": 2.17}, {"what": "La", "depth_under_the_top_layer_A": -1.34, "distances_to_those_before_A": [5.7], "coordination": 4.6, "bond_A": 2.347, "bader_charge_e": 2.1}, {"what": "O vacancy", "depth_under_the_top_layer_A": -1.94, "distances_to_those_before_A": [5.17, 2.13]}]}, "in the second layer": {"search": "PET-MAD relaxed 872 starts, of which 7 left the phase, and r²SCAN+rVV10 relaxed 3. Of PET-MAD's starts, 4 came from the forms that like dopants or hosts take. The others ended +0.00 and +0.22 eV from this one.", "r²SCAN+rVV10_change_in_the_bonds_far_from_them_A": 0.05, "that_change_in_each_layer_from_the_top_A": [1.04, 0.7, 0.28, 0.07, 0.04, 0.03], "solution_energy_eV_per_La": {"r²SCAN+rVV10": 0.207, "r²SCAN": 0.151, "PBEsol": 0.203, "LDA": 0.27, "one-shot HSE06": 0.082, "methods_agree_on_the_sign": "yes"}, "change_from_the_undoped_film_in_the_top's_vacuum_over_the_bottom's_eV": {"r²SCAN+rVV10": -0.51, "r²SCAN": -0.51, "PBEsol": -0.49, "LDA": -0.49}, "the_film's_own_edges_eV": {"r²SCAN+rVV10": {"top": {"ionisation_energy": 6.57, "electron_affinity": 2.66}, "bottom": {"ionisation_energy": 7.08, "electron_affinity": 3.18}, "gap": 3.9}, "one-shot HSE06": {"top": {"ionisation_energy": 7.32, "electron_affinity": 2.11}, "bottom": {"ionisation_energy": 7.84, "electron_affinity": 2.62}, "gap": 5.21}}, "r²SCAN+rVV10_sites": [{"what": "La", "depth_under_the_top_layer_A": 1.05, "coordination": 6.1, "bond_A": 2.45, "bader_charge_e": 2.16}, {"what": "La", "depth_under_the_top_layer_A": 1.55, "distances_to_those_before_A": [4.17], "coordination": 6.5, "bond_A": 2.482, "bader_charge_e": 2.17}, {"what": "O vacancy", "depth_under_the_top_layer_A": 2.68, "distances_to_those_before_A": [4.66, 1.91]}]}, "in the middle": {"search": "PET-MAD relaxed 801 starts, of which 103 left the phase, and r²SCAN+rVV10 relaxed 3. Of PET-MAD's starts, 5 came from the forms that like dopants or hosts take. The others ended +0.09 and +0.15 eV from this one.", "r²SCAN+rVV10_change_in_the_bonds_far_from_them_A": 0.06, "that_change_in_each_layer_from_the_top_A": [0.03, 0.07, 0.24, 0.38, 0.25, 0.07], "solution_energy_eV_per_La": {"r²SCAN+rVV10": 0.657, "r²SCAN": 0.634, "PBEsol": 0.559, "LDA": 0.509, "one-shot HSE06": 0.575, "methods_agree_on_the_sign": "yes"}, "change_from_the_undoped_film_in_the_top's_vacuum_over_the_bottom's_eV": {"r²SCAN+rVV10": -0.09, "r²SCAN": -0.09, "PBEsol": -0.08, "LDA": -0.08}, "the_film's_own_edges_eV": {"r²SCAN+rVV10": {"top": {"ionisation_energy": 6.99, "electron_affinity": 3.38}, "bottom": {"ionisation_energy": 7.08, "electron_affinity": 3.47}, "gap": 3.61}, "one-shot HSE06": {"top": {"ionisation_energy": 7.75, "electron_affinity": 2.81}, "bottom": {"ionisation_energy": 7.83, "electron_affinity": 2.9}, "gap": 4.94}}, "r²SCAN+rVV10_sites": [{"what": "La", "depth_under_the_top_layer_A": 8.64, "coordination": 5.1, "bond_A": 2.334, "bader_charge_e": 2.11}, {"what": "La", "depth_under_the_top_layer_A": 6.37, "distances_to_those_before_A": [3.53], "coordination": 5.2, "bond_A": 2.34, "bader_charge_e": 2.12}, {"what": "O vacancy", "depth_under_the_top_layer_A": 7.47, "distances_to_those_before_A": [2.2, 2.3]}]}}, "r²SCAN+rVV10_structure_with_the_dopants_in_the_top_layer": {"cell_A": [[5.215, 0.0, 0.0], [0.0, 9.976, 0.0], [0.0, 0.0, 30.6]], "fractional_positions": {"O": "0.0991 0.7831 0.7710; 0.7286 0.5252 0.7115; 0.2497 0.5210 0.7083; 0.2266 0.0259 0.7013; 0.7254 0.0372 0.6980; 0.7335 0.7737 0.6885; 0.2320 0.7648 0.6821; 0.5837 0.2901 0.6434; 0.1091 0.1802 0.6351; 0.7751 0.5212 0.6223; 0.2613 0.4806 0.6221; 0.2752 0.9611 0.6154; 0.7431 0.0181 0.6132; 0.8860 0.7854 0.6004; 0.3941 0.7032 0.5979; 0.8820 0.2874 0.5578; 0.3948 0.2055 0.5575; 0.7507 0.5205 0.5384; 0.2719 0.4710 0.5379; 0.2600 0.9712 0.5340; 0.7792 0.0151 0.5329; 0.1419 0.7055 0.5161; 0.6444 0.7826 0.5130; 0.1364 0.2049 0.4762; 0.6402 0.2867 0.4750; 0.7770 0.5203 0.4551; 0.2533 0.4718 0.4543; 0.2769 0.9731 0.4528; 0.7533 0.0180 0.4518; 0.3868 0.7050 0.4324; 0.8894 0.7862 0.4307; 0.3935 0.2018 0.3932; 0.8932 0.2913 0.3925; 0.7480 0.5221 0.3727; 0.2486 0.9708 0.3716; 0.2749 0.4728 0.3715; 0.7760 0.0192 0.3703; 0.1243 0.7041 0.3476; 0.6233 0.7878 0.3469; 0.2025 0.2402 0.3094; 0.7031 0.2512 0.3092; 0.7202 0.5093 0.2898; 0.2199 0.9820 0.2889; 0.2406 0.4933 0.2868; 0.7404 0.9981 0.2859; 0.3053 0.2009 0.2291; 0.8050 0.2920 0.2290", "La": "0.4624 0.8938 0.7413; 0.9833 0.3616 0.6726", "Hf": "0.0006 0.6613 0.7240; 0.4914 0.6067 0.6620; 0.9747 0.9204 0.6593; 0.4688 0.1046 0.6526; 0.5446 0.3843 0.5808; 0.0487 0.6121 0.5796; 0.5517 0.8704 0.5738; 0.0513 0.1117 0.5732; 0.9769 0.3824 0.4970; 0.4765 0.6070 0.4950; 0.4835 0.1093 0.4946; 0.9850 0.8785 0.4922; 0.5512 0.3745 0.4138; 0.0497 0.1178 0.4132; 0.0488 0.6103 0.4121; 0.5473 0.8788 0.4110; 0.4725 0.6051 0.3305; 0.9737 0.8862 0.3299; 0.9751 0.4057 0.3279; 0.4758 0.0852 0.3271; 0.4890 0.3435 0.2604; 0.9884 0.1489 0.2602"}}, "notes_on_the_results": {"doubts": ["With the host's own atoms put back, the film with the dopants in the second layer relaxes in PET-MAD to 1.26 eV over the undoped film, so its values probably include a lasting rearrangement of the host."]}, "run_times": ["a crystal's r²SCAN+rVV10 relaxation in VASP, with steps from PET-MAD, 2 runs (12 to 24 atoms): 473 to 482 s each on 16 vCPUs (AMD EPYC).", "a search of the faces with the learned potential PET-MAD, 2 runs (72 atoms): 271 to 755 s each on 16 vCPUs (AMD EPYC, Intel Xeon).", "a film's r²SCAN+rVV10 relaxation in VASP, with steps from PET-MAD, 13 runs (71 to 72 atoms): 733 to 2,101 s each on 16 vCPUs (AMD EPYC, Intel Xeon).", "a search of the dopants' sites with the learned potential PET-MAD, 12 runs (71 atoms): 236 to 521 s each on 32 vCPUs (AMD EPYC, Intel Xeon).", "a search of the dopants' sites with the learned potential PET-MAD, 6 runs (71 atoms): 30 to 128 s each on 8 vCPUs (AMD EPYC, Intel Xeon).", "a film's single points in VASP, in r²SCAN+rVV10, r²SCAN, PBEsol and the LDA, with Bader's charges by critic2, 4 runs (71 to 72 atoms): 1,532 to 3,346 s each on 16 vCPUs (AMD EPYC).", "a film's one-shot HSE06 single point in VASP, after one in r²SCAN+rVV10, 4 runs (71 to 72 atoms): 1,151 to 1,888 s each on 32 vCPUs (AMD EPYC).", "a crystal's single points in VASP, in r²SCAN+rVV10, r²SCAN, PBEsol and the LDA, with Bader's charges by critic2, 2 runs (5 to 24 atoms): 186 to 298 s each on 8 vCPUs (AMD EPYC).", "a crystal's one-shot HSE06 single point in VASP, after one in r²SCAN+rVV10 (24 atoms): 265 s on 16 vCPUs (Intel Xeon).", "a crystal's r²SCAN+rVV10 relaxation in VASP, with steps from PET-MAD (5 atoms): 461 s on 8 vCPUs (AMD EPYC).", "a crystal's one-shot HSE06 single point in VASP, after one in r²SCAN+rVV10, 2 runs (5 to 12 atoms): 135 to 155 s each on 8 vCPUs (AMD EPYC).", "a crystal's single points in VASP, in r²SCAN+rVV10, r²SCAN, PBEsol and the LDA, with Bader's charges by critic2 (12 atoms): 176 s on 16 vCPUs (AMD EPYC)."]}